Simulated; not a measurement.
{"formula": "Ca3CoGa3", "space_group": "C2/m", "property": "altermagnetism and spin splitting", "method": {"name": "r²SCAN", "program": "dft", "known_error": "Its classing of a given order agreed with a second analysis for all 137 antiferromagnets in our tests, so it is as sure as the calculated order and structure."}, "notes": ["In the calculated order, spins are opposed in half of the Co–Co pairs at 3.37 Å and in all at 4.41 Å. The real crystal's pattern can be another.", "The remaining notes are on the crystal's structure and ground state.", "r²SCAN puts the magnetic metals Cr, Fe and Co too low in energy beside many of their compounds, so one that has been made can seem unstable, most of all where that element is among its competing phases.", "r²SCAN can give a metal moments that are too large, or that the real one lacks, and can choose the wrong order."], "caution": "The crystal's structure or ground state is in some doubt; see the notes after the results.", "values": {"is_altermagnet": false, "largest_spin_moment_within_a_sphere_μB": 1.56}, "structure": {"cell": {"a": 10.84, "b": 4.411, "c": 14.612, "beta": 111.88}, "sites": [["Ca", "4i", 0.0275, 0, 0.3866], ["Ca", "4i", 0.1017, 0, 0.9229], ["Ca", "4i", 0.2573, 0, 0.2309], ["Co", "4i", 0.2614, 0, 0.5898], ["Ga", "4i", 0.3419, 0, 0.453], ["Ga", "4i", 0.394, 0, 0.9204], ["Ga", "4i", 0.4324, 0, 0.7546]], "relaxed_in": "r²SCAN", "starting_structure": "a calculated one from the Alexandria database"}, "ground_state": {"method": "r²SCAN", "program": "dft", "energy_above_hull_meV_per_atom": 72, "magnetic_order": "antiferromagnetic"}, "notes_on_the_results": {"notes": ["It isn't an altermagnet, since a translation takes one spin's atoms to the other's, which makes the two spins' bands the same at every k-point. None of the orders that were searched is one.", "The remaining notes are on the crystal's structure and ground state.", "In its magnetic order, a distortion shifts atoms by up to 0.02 Å, which is averaged out in the structure that is given."]}}